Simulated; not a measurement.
{"formula": "Ti5CrSb2", "space_group": "I4/mcm", "property": "a calculation that gave no result", "of": {"calculation": "the spins' linear response", "settings": {"transition": "Néel", "functional": "r2SCAN"}}, "method": {"name": "the spins' linear response, for the crystal as relaxed in r²SCAN", "program": "dft"}, "notes": ["The remaining notes are on the crystal's structure and ground state.", "r²SCAN puts the magnetic metals Cr, Fe and Co too low in energy beside many of their compounds, so one that has been made can seem unstable, most of all where that element is among its competing phases.", "r²SCAN can give a metal moments that are too large, or that the real one lacks, and can choose the wrong order."], "caution": "The crystal's structure or ground state is in some doubt; see the notes after the results.", "structure": {"cell": {"a": 10.478, "c": 5.167}, "sites": [["Ti", "4b", 0, 0.5, 0.25], ["Ti", "16k", 0.0733, 0.208, 0], ["Cr", "4a", 0, 0, 0.25], ["Sb", "8h", 0.1627, 0.6627, 0]], "relaxed_in": "r²SCAN", "starting_structure": "a calculated one, made by putting other elements into a structure from the Materials Project or the Crystallography Open Database and relaxing it with the learned potential PET-OMat"}, "ground_state": {"method": "r²SCAN", "program": "dft", "energy_above_hull_meV_per_atom": 44, "magnetic_order": "antiferromagnetic"}, "notes_on_the_results": {"notes": ["The calculation in r²SCAN gave no ordering temperature. The response couldn't be completed, as happens where a moment dies on the finer mesh or the state is unstable, so there are no values.", "The remaining notes are on the crystal's structure and ground state.", "Against the structure on which the magnetic orders were first compared, the lowest one's relaxation strains the crystal by up to 1.5% and shifts atoms by up to 0.06 Å."]}, "run_times": {"this_calculation": ["r²SCAN single point (16 atoms, 48 k-points, spin-polarised, light settings): 26 s on 4 vCPUs (Intel Xeon).", "r²SCAN single point with exchange couplings, stopped by an error (16 atoms, 360 k-points, spin-polarised): 24 min on 16 vCPUs (Intel Xeon).", "Together these used 6.3 vCPU-hours."]}}